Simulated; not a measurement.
{"formula": "VMo2S4", "space_group": "C2/m", "property": "altermagnetism and spin splitting", "method": {"name": "r²SCAN", "program": "dft", "known_error": "Its classing of a given order agreed with a second analysis for all 137 antiferromagnets in our tests, so it is as sure as the calculated order and structure."}, "notes": ["The remaining notes are on the crystal's structure and ground state.", "r²SCAN can choose the wrong magnetic order, or give one to a crystal that really has none."], "caution": "The crystal's structure or ground state is in some doubt; see the notes after the results.", "values": {"is_altermagnet": false, "largest_spin_moment_within_a_sphere_μB": 2.12}, "structure": {"cell": {"a": 13.026, "b": 3.256, "c": 5.961, "beta": 113.73}, "sites": [["V", "2a", 0, 0, 0], ["Mo", "4i", 0.2571, 0, 0.3154], ["S", "4i", 0.1087, 0, 0.4483], ["S", "4i", 0.3616, 0, 0.0229]], "relaxed_in": "r²SCAN", "starting_structure": "a measured one from the Crystallography Open Database"}, "ground_state": {"method": "r²SCAN", "program": "dft", "energy_above_hull_meV_per_atom": 21, "magnetic_order": "antiferromagnetic"}, "notes_on_the_results": {"notes": ["In the calculated order, spins are opposed in all of the V–V pairs at 3.26 Å. The real crystal's pattern can be another.", "It isn't an altermagnet, since a translation takes one spin's atoms to the other's, which makes the two spins' bands the same at every k-point. None of the orders that were searched is one.", "The remaining notes are on the crystal's structure and ground state.", "In its magnetic order, a distortion strains the crystal by up to 0.2%, which is averaged out in the structure that is given.", "Calculated moments can open a gap as narrow as this crystal's in one that is really a metal, as r²SCAN's do in TaSe₂, though a real gap may also be wider."]}}